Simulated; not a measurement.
{"what": "Modifying a surface, as before an etch: added O, on bare β-Mo₂N(001)", "coverage": "8 O atoms in the cell, which is 5.5 per nm², or 1 for each (1×1) cell of the unreconstructed face", "series": "The coverage changes, through 1, 4, 8, 12, 16, 24 and 32 in the cell.", "method": "Plane-wave PAW DFT in our DFT code, with a smooth cutoff centred on 570 eV, a Γ-centred 3×3 mesh, a dipole correction, and Gaussian smearing of 0.2 eV, extrapolated to zero. Slabs and gases were relaxed in r²SCAN+rVV10. RPBE and rev-vdW-DF2 are single points on the r²SCAN+rVV10 structures and lattice, and of those only rev-vdW-DF2 has dispersion. The cell keeps the untreated lattice, so a modified layer can be strained. Energies have no zero-point, thermal or spin–orbit terms, and none is a barrier. Each slab's energy had a search for lower electronic states, spin-polarised ones included. Each gas is the lowest of a few shapes, in each functional's own lowest spin, which needn't be the measured ground state.", "starting_surface": "Mo₆₄N₃₂, over 144.3 Å². The slab was cut from the bulk crystal, with 4 atomic layers. The lowest 2 are held at the bulk's places. The best arrangements from annealing with the learned potential PET-MAD-S were at most 0.01 eV lower in DFT. In r²SCAN+rVV10 this slab is slightly lower with weak magnetic moments, which may be an artefact of the functional.", "search": "Basin hopping with short anneals, on the learned potentials PET-MAD-XS and PET-MAD-S (1.6), which have no spin, tried 12,923 structures, with the added atoms on the surface, in its bonds and beneath it. From the lowest, 200 more were tried on another learned potential. The surface's own atoms could move, but none was added or lost. A structure didn't count if a molecule had come off, if two like added atoms had bonded, if one lay among the held atoms, or if it stood over 6 Å above the starting top. DFT calculated 8 of them and relaxed 8, with PET-MAD-S choosing the optimiser's steps. 12 others went uncalculated, for want of time. The lowest in this cell needn't be the real surface's form, nor one that it can reach.", "known_errors": "This surface's values haven't been checked against measurements. On elemental metals, r²SCAN+rVV10 overbound 14 measured adatoms by a mean 12% of their bonds (0.41 eV), and RPBE erred by 5%. Against nine measured enthalpies of reactions among main-group gases, the bare electronic energies were off by a mean 2% (0.16 eV) in r²SCAN+rVV10, 8% in RPBE, 5% in rev-vdW-DF2 and 2% in HSE06. Against four of tungsten's fluorides, which also lack spin–orbit coupling, r²SCAN+rVV10 overbound by a mean 7% (0.9 eV). Removal energies haven't been checked against measurements, and aren't etch rates. They can jump by several eV between coverages, with how well the hole heals. Of about 1,600 whose remaining atoms another calculation also reached, a fifth were over 10% lower with the rest in its lowest known form. RPBE's removal energies can be far below the others'. In one test each on Si, TiN and HfO₂, relaxing the slabs in RPBE at its own volume raised them by 1, 5 and 19% (up to 0.65 eV), which closed under a fifth of that difference. A second search, twice as hard and from another seed, ended over 0.05 eV a cell above or below the first in 3 of 78 plain overlayers, and in 33 of 76 rebuilt layers. Those 33 differed by a median 3% of the mean reaction energy (0.04 eV), and four by over 10%. On the same structures and one k-point, VASP differed from our DFT code by a mean 0.7% in both 173 reaction energies (0.01 eV) and 100 removal energies (0.03 eV). Lower structures can still have been missed. A rebuilt layer's shift of levels depends on the structure that its search ended in, which all the methods share. In 76 such layers a second search moved it by a mean 22% (0.24 eV) in r²SCAN+rVV10, and by up to 2 eV, with a change of sign. It moved 78 plain overlayers' shifts by a mean 4%, and seven of those by 0.05 to 0.5 eV.", "doubts": ["Some of these results are doubtful; see the notes after them."], "lowest_structure_in_r²SCAN+rVV10": "Back bonds broken in the cell: 12. Added atoms that lie beneath a neighbour: 0. New bonds among the surface's own atoms: 10 Mo–N.", "reaction_energies_eV (negative is downhill)": [{"reaction": "1/2 O₂(g) → O(surface)", "mean_from_the_starting_surface": {"r²SCAN+rVV10": -3.32, "RPBE": -2.76, "rev-vdW-DF2": -3.22}, "methods_on_its_sign": "they agree", "mean_from_4_to_8_in_the_cell": {"r²SCAN+rVV10": -3.26, "RPBE": -2.7, "rev-vdW-DF2": -3.18}}, {"reaction": "O(g) → O(surface)", "mean_from_the_starting_surface": {"r²SCAN+rVV10": -6.16, "RPBE": -5.65, "rev-vdW-DF2": -6.3}, "methods_on_its_sign": "they agree"}, {"reaction": "H₂O(g) → O(surface) + H₂(g)", "mean_from_the_starting_surface": {"r²SCAN+rVV10": -0.84, "RPBE": -0.4, "rev-vdW-DF2": -0.79}, "methods_on_its_sign": "they agree"}], "taking_off_an_atom": {"about": "The energy to take one atom of the surface into the gas, alone or with ligands from within 5 Å. PET-MAD-S ranked up to 12 unlike atoms that have enough within that reach, mostly with only their own and the nearest others, and DFT relaxed what the easiest of those left behind. That had no further search, so each value is an upper bound on its reaction's energy in this cell. A lone atom was taken from a modified site. Bonds and moves are net changes, since a like atom can drop into the hole. Only these products were tried.", "from_this_surface": [{"leaves_as": "Mo(g)", "its_unpaired_electrons_in_r²SCAN+rVV10": 6, "energy_eV": {"r²SCAN+rVV10": 6.15, "RPBE": 5.5, "rev-vdW-DF2": 7.13}, "methods_on_the_sign": "they agree", "bonds_cut": {"Mo–N": 3, "Mo–O": 1}, "net_bonds_gained_by_the_rest": {"Mo–Mo": -1}, "atoms_tried": 12, "largest_move_of_the_rest_Å": 1.04, "doubts": ["Some of these results are doubtful; see the notes after them."], "notes_on_the_results": {"doubts": ["It's magnetic in r²SCAN+rVV10 (6.9 μB over all atoms) but hardly or not at all in RPBE, so that may be r²SCAN's known excess of magnetism."]}}, {"leaves_as": "MoO₃(g)", "its_unpaired_electrons_in_r²SCAN+rVV10": 0, "energy_eV": {"r²SCAN+rVV10": 8.45, "RPBE": 5.96, "rev-vdW-DF2": 7.92}, "methods_on_the_sign": "they agree", "bonds_cut": {"Mo–O": 5, "Mo–N": 3}, "net_bonds_gained_by_the_rest": {"Mo–N": 2}, "its_ligands": "It had 1 of its 3 ligands, and took 2 from other atoms.", "atoms_tried": 12, "largest_move_of_the_rest_Å": 0.5, "doubts": ["Some of these results are doubtful; see the notes after them."], "notes_on_the_results": {"doubts": ["It's magnetic in r²SCAN+rVV10 (6.8 μB over all atoms) but hardly or not at all in RPBE, so that may be r²SCAN's known excess of magnetism."]}}, {"leaves_as": "NO(g)", "its_unpaired_electrons_in_r²SCAN+rVV10": 1, "energy_eV": {"r²SCAN+rVV10": 6.05, "RPBE": 4.79, "rev-vdW-DF2": 5.95}, "methods_on_the_sign": "they agree", "bonds_cut": {"Mo–N": 4, "Mo–O": 2}, "net_bonds_gained_by_the_rest": {"Mo–N": 1, "Mo–Mo": 1}, "its_ligands": "It had none of its 1 ligand, and took 1 from other atoms.", "atoms_tried": 9, "largest_move_of_the_rest_Å": 0.46, "doubts": ["Some of these results are doubtful; see the notes after them."], "notes_on_the_results": {"doubts": ["It's magnetic in r²SCAN+rVV10 (6.3 μB over all atoms) but hardly or not at all in RPBE, so that may be r²SCAN's known excess of magnetism."]}}], "from_the_starting_surface": [{"leaves_as": "Mo(g)", "its_unpaired_electrons_in_r²SCAN+rVV10": 6, "energy_eV": {"r²SCAN+rVV10": 6.78, "RPBE": 6.46, "rev-vdW-DF2": 7.76}, "methods_on_the_sign": "they agree", "bonds_cut": {"Mo–N": 3}, "atoms_tried": 3, "largest_move_of_the_rest_Å": 0.22, "doubts": ["Some of these results are doubtful; see the notes after them."], "notes_on_the_results": {"doubts": ["It's magnetic in r²SCAN+rVV10 (8.7 μB over all atoms) but hardly or not at all in RPBE, so that may be r²SCAN's known excess of magnetism.", "In r²SCAN+rVV10 the program warned of: unconfirmed state.", "In RPBE the program warned of: unconfirmed state.", "In rev-vdW-DF2 the program warned of: unconfirmed state."]}}]}, "the_modified_layer": {"about": "All in r²SCAN+rVV10, as means over each group. For the surface's own atoms, two numbers are the values before and after the modification. Bonds are judged by distance. A back bond joins two of the starting surface's atoms, other than H and terminal groups, and counts as broken once it's 25% longer or another atom has gone into it. ICOHP (more negative for a stronger covalent bond, and not a bond energy) and the bond order ICOBI come from our DFT code's own, still provisional projection, and compare only between bonds of the same elements. Bader's charges are left out where their basins are in doubt. Löwdin's depend on the projection, and show only trends.", "added_atoms": [{"atoms": "8 O, bonded to 2 Mo", "height_over_those_Å": 1.24, "Bader_charge_e": -1.0, "Löwdin_charge_e": -0.57, "O–Mo": {"length_Å": 1.914, "range_Å": [1.81, 2.05], "ICOHP_eV": -5.98, "ICOBI": 0.86}}], "lowest_and_highest_added_atom_over_the_starting_top_Å": [0.92, 1.05], "mean_distance_to_the_nearest_like_added_atom_Å": {"O": 2.86}, "the_surface's_atoms": [{"atoms": "16 Mo, bonded to 1 O of the added atoms", "rise_Å": 0.1, "Bader_charge_e": [0.78, 1.27], "change_of_Löwdin_charge_e": 0.31, "back_bonds_an_atom": {"before": 3.5, "kept": 3.0, "broken": 0.5, "new": {"Mo": 0.5, "N": 0.4}}, "kept_back_bonds": {"to": "Mo, N", "length_Å": [2.306, 2.355], "ICOHP_eV": [-3.33, -3.05], "ICOBI": [0.604, 0.53]}}], "broken_back_bonds_in_the_cell": 12, "the_cell's_net_and_summed_absolute_moments_μB": {"before": [2.09, 7.2], "after": [-0.13, 5.7], "note": "5.2 of that last sum lies on the held atoms at the slab's back, and not in the modified layer."}}, "levels_eV": {"work_function_before_and_after": {"r²SCAN+rVV10": [3.79, 4.85], "RPBE": [3.61, 4.6], "rev-vdW-DF2": [4.12, 5.05]}, "its_change": {"r²SCAN+rVV10": 1.06, "RPBE": 0.99, "rev-vdW-DF2": 0.92}}, "other_structures": {"others_that_r²SCAN+rVV10_relaxed_to_within_0.01_to_0.2_eV_a_cell": 0, "some_with_other_sites_or_bonds (which needn't be the next lowest)": [{"r²SCAN+rVV10_energy_above_this_one_eV_a_cell": 0.21, "added_atoms": "7 O bonded to 2 Mo; 1 O bonded to 3 Mo. Broken bonds of the surface's own: 13. New ones: 11."}, {"r²SCAN+rVV10_energy_above_this_one_eV_a_cell": 0.24, "added_atoms": "4 O bonded to 2 Mo; 3 O bonded to 3 Mo; 1 O bonded to 4 Mo. Broken bonds of the surface's own: 7. New ones: 5."}, {"r²SCAN+rVV10_energy_above_this_one_eV_a_cell": 0.41, "added_atoms": "4 O bonded to 3 Mo; 4 O bonded to 4 Mo. Broken bonds of the surface's own: 0."}]}, "structure": {"about": "Relaxed in r²SCAN+rVV10, in Cartesian Å, and without its 48 deepest atoms.", "cell": [[12.014, 0.0, 0.0], [0.0, 12.014, 0.0], [0.0, 0.0, 26.0]], "added": ["O 8.99 7.45 9.41", "O 2.97 1.53 9.38", "O 3.06 4.41 9.37", "O 3.00 7.57 9.36", "O 3.08 10.42 9.36", "O 8.88 1.51 9.33", "O 9.04 10.35 9.32", "O 9.04 4.31 9.28"], "others": ["N 6.06 3.05 8.51", "N 6.12 8.90 8.40", "N 0.23 9.20 8.37", "N 0.22 3.15 8.37", "N 6.00 11.98 8.36", "Mo 7.62 7.37 8.23", "Mo 1.70 10.62 8.19", "Mo 1.57 1.39 8.18", "Mo 7.49 10.43 8.15", "Mo 1.57 7.41 8.15", "Mo 10.51 10.27 8.15", "Mo 1.62 4.63 8.15", "Mo 4.51 4.39 8.14", "Mo 10.53 4.29 8.13", "Mo 7.36 1.48 8.10", "Mo 7.54 4.56 8.09", "N 11.92 0.03 8.08", "Mo 10.29 1.30 8.08", "N 11.93 6.02 8.08", "N 5.94 6.01 8.07", "Mo 4.42 7.50 8.05", "Mo 4.64 10.47 8.04", "Mo 4.41 1.56 7.99", "Mo 10.41 7.39 7.98", "Mo 9.10 0.07 6.27", "Mo 9.04 6.05 6.27", "Mo 3.02 2.98 6.26", "Mo 8.96 9.02 6.26", "Mo 3.04 6.05 6.26", "Mo 2.99 0.02 6.26", "Mo 11.93 2.96 6.23", "Mo 6.05 3.05 6.23", "Mo 5.96 9.08 6.23", "Mo 11.94 8.96 6.23", "Mo 2.97 9.00 6.19", "Mo 9.03 3.03 6.19", "Mo 6.04 12.00 6.17", "N 7.48 7.55 6.13", "N 1.48 1.54 6.10", "N 4.50 4.53 6.10", "N 10.51 10.55 6.10", "N 1.49 7.53 6.10", "N 7.51 1.51 6.10", "N 10.51 4.55 6.09", "N 4.46 10.57 6.06", "Mo 6.02 6.02 5.98", "Mo 0.00 6.03 5.97", "Mo 12.00 0.04 5.97"]}, "notes_on_the_results": {"doubts": ["It's magnetic in r²SCAN+rVV10 (5.7 μB over all atoms) but hardly or not at all in RPBE, so that may be r²SCAN's known excess of magnetism.", "Of the starting surface: It's magnetic in r²SCAN+rVV10 (7.2 μB over all atoms) but hardly or not at all in RPBE, so that may be r²SCAN's known excess of magnetism."]}, "run_times": ["r²SCAN+rVV10 relaxation of the starting surface in our DFT code, with other functionals' single points (96 atoms): 3,302 s on 32 vCPUs (AMD EPYC).", "r²SCAN+rVV10 relaxations of a gas in our DFT code, with other functionals' single points, 7 runs (1 to 4 atoms): 29 to 924 s each on 8 vCPUs (AMD EPYC).", "relaxations with the treatment undone, on the learned potential PET-MAD-S (1.6): 28 s on 32 vCPUs (Intel Xeon 6975P-C).", "r²SCAN+rVV10 relaxations of the surfaces that products leave behind, in our DFT code, with other functionals' single points (95 atoms): 12,346 s on 32 vCPUs (AMD EPYC).", "basin hopping on the learned potentials PET-MAD-XS and PET-MAD-S (1.6), 2 runs (104 atoms): 1,660 to 1,945 s each on 16 vCPUs (AMD EPYC, Intel Xeon).", "random changes to structures, with no calculation: 7 s on 4 vCPUs (Intel Xeon).", "relaxations with a learned potential, and not DFT (104 atoms): 33 s on one shared H100.", "r²SCAN+rVV10 relaxations of a coverage's candidates in our DFT code, with other functionals' single points, 8 runs (104 atoms): 8,745 to 27,127 s each on 32 vCPUs (Intel Xeon, Intel Xeon 6975P-C).", "r²SCAN+rVV10 relaxations of the surfaces that products leave behind, in our DFT code, with other functionals' single points (103 atoms): 16,194 s on 60 vCPUs (AMD EPYC)."]}